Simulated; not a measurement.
{"formula": "Eu2GeSe4", "space_group": "P2_1", "property": "dielectric response", "method": {"name": "PBEsol+U (U = 8.8 eV on Eu) perturbation theory, at 0 K, in its magnetic order", "program": "dft", "known_error": "In our tests of PBEsol on magnetic insulators, nearly all with a U, the electronic permittivity was typically 17% above the measured one (17 crystals, whose mean errors ran from 5 to 40%), and the static one typically 15% off, mostly too high, and at worst by about 43% (19, many measured at room temperature)."}, "notes": ["The indices and the reflectance, at normal incidence, hold well below the gap and above the vibrations, and the polarisability is by Clausius and Mossotti's relation. A single permittivity is a mean over directions, and the single index and the reflectance follow from the mean electronic permittivity. The principal indices are listed lowest first, and the birefringence is their spread.", "Tensors have x along a and y in the plane of a and b, and a Born tensor is that of the atom at its site's listed position, with a row for each direction of the field. An element's sites are numbered in the structure's order.", "The listed frequencies are harmonic, at Γ and transverse, with each degenerate set given once. Stability away from Γ wasn't calculated.", "The static permittivity is for a cell that keeps its shape, so it leaves out any part from a piezoelectric strain.", "The remaining notes are on the crystal's structure and ground state.", "A real form can lie above another if it is made at high pressure or temperature. DFT can also misrank two forms, as r²SCAN puts rutile above anatase, and hcp Co above bcc.", "r²SCAN can make the volume of a compound of divalent Eu 5% too small.", "r²SCAN puts europium's filled 4f states too high, so the real gap may be much wider than r²SCAN's.", "r²SCAN+rVV10 can choose the wrong magnetic order, or give one to a crystal that really has none."], "caution": "Some of these results are doubtful; see the notes after them.", "values": {"static_permittivity": 13.2, "electronic_permittivity": 7.07, "ionic_permittivity": 6.14, "refractive_index": 2.66, "principal_refractive_indices": [2.628, 2.664, 2.684], "birefringence": 0.055, "reflectance_below_the_gap": 0.206, "electronic_polarisability_Å3_per_formula_unit": 30.5, "static_permittivity_tensor": [[13.2, 0, 0.5], [0, 13.8, 0], [0.5, 0, 12.7]], "electronic_permittivity_tensor": [[7.04, 0, 0.09], [0, 7.2, 0], [0.09, 0, 6.97]], "born_charges_e": [{"site": "Eu1", "mean": 2.45, "tensor": [[2.81, 0.02, -0.34], [-0.07, 2.4, -0.02], [-0.03, 0.16, 2.14]]}, {"site": "Eu2", "mean": 2.85, "tensor": [[2.61, 0.17, 0.24], [-0.1, 2.6, -0.12], [-0.07, -0.09, 3.34]]}, {"site": "Ge", "mean": 2.47, "tensor": [[2.46, 0.1, -0.14], [-0.03, 2.27, 0.18], [-0.08, 0.08, 2.67]]}, {"site": "Se1", "mean": -1.82, "tensor": [[-1.75, 0.18, 0.01], [-0.05, -2.11, -0.02], [0.1, 0.02, -1.6]]}, {"site": "Se2", "mean": -1.77, "tensor": [[-1.63, 0.08, -0.02], [0, -2.04, -0.04], [-0.1, 0.14, -1.64]]}, {"site": "Se3", "mean": -2.02, "tensor": [[-1.78, 0.27, -0.45], [0.19, -1.54, -0.23], [-0.57, -0.15, -2.75]]}, {"site": "Se4", "mean": -2.15, "tensor": [[-2.72, 0.27, 0.7], [0.19, -1.58, 0.18], [0.75, 0.22, -2.16]]}], "infrared_active_frequencies_cm-1": [46, 48, 53, 54, 55, 59, 64, 66, 69, 70, 77, 83, 84, 88, 90, 92, 97, 98, 102, 103, 106, 109, 112, 119, 123, 128, 132, 141, 146, 155, 159, 207, 208, 263, 264, 271, 272, 285, 287], "permittivity_that_each_adds": [0.15, 0.14, 0.45, 0.21, 0.16, 0.02, 0.03, 0.1, 0.16, 0.36, 0.03, 0.03, 0.26, 0.01, 0.82, 0.0, 0.01, 0.51, 0.28, 0.03, 0.05, 0.4, 0.12, 0.0, 0.26, 0.53, 0.03, 0.13, 0.02, 0.0, 0.14, 0.0, 0.05, 0.15, 0.04, 0.0, 0.29, 0.02, 0.12], "other_optical_frequencies_cm-1": [], "highest_polar_longitudinal_frequency_cm-1": 297}, "structure": {"cell": {"a": 6.881, "b": 7.07, "c": 8.227, "beta": 107.81}, "sites": [["Eu", "2a", 0.2247, 0, 0.0562], ["Eu", "2a", 0.2501, 0.9863, 0.5626], ["Ge", "2a", 0.2338, 0.5304, 0.8065], ["Se", "2a", 0.0206, 0.2693, 0.2623], ["Se", "2a", 0.0231, 0.259, 0.7508], ["Se", "2a", 0.4217, 0.5848, 0.0953], ["Se", "2a", 0.4254, 0.5686, 0.6135]], "relaxed_in": "r²SCAN+rVV10", "starting_structure": "a measured one from the Crystallography Open Database"}, "ground_state": {"method": "r²SCAN+rVV10", "program": "dft", "energy_above_hull_meV_per_atom": 23, "magnetic_order": "ferromagnetic"}, "notes_on_the_results": {"notes": ["In r²SCAN+rVV10 the gap is under 0.3 eV, so the crystal was relaxed again in PBEsol+U, with a U of 8.8 eV on Eu. These results are for that crystal, and the structure that is given is the one from which it began. The new cell is 0.2% larger, and its gap on the k-mesh is 1.49 eV.", "The k-mesh may be coarse for the vibrations. It wasn't refined further, since a small error in their forces would change the static permittivity by under 4%.", "The least direct gap is only 1.49 eV in PBEsol+U, whose gaps are usually too narrow, so the electronic permittivity and the figures that grow with it may be too large. In our tests r²SCAN's ε∞ was 7% above measurement in GaAs, but 29% in Cu₂O, whose band edge has d states.", "Of the 6.14 that the ions add to the mean permittivity, 0.82 comes from the vibration at 90 cm⁻¹ (kinetic energy 57% Se and 35% Eu), 0.53 from that at 128 cm⁻¹ (81% Se and 16% Eu) and 0.51 from that at 98 cm⁻¹ (54% Eu, 31% Se and 15% Ge). The lowest vibration that adds 0.1 or more is at 46 cm⁻¹ (62% Eu and 35% Se), and adds 0.15. The polar vibrations' mean frequency, weighted by what each adds and taken over inverse squares, is 82 cm⁻¹.", "The lowest optical vibration's kinetic energy is 62% Eu and 35% Se, and the highest one's 62% Ge and 38% Se.", "With so narrow a gap the electronic permittivity can be far off.", "The remaining notes are on the crystal's structure and ground state.", "Another structure of this formula, one built by analogy with a form of Sr₂GeSe₄, in space group Ama2, lies 10 meV per atom below the crystal."]}, "run_times": {"this_property": ["PBEsol+U single point (14 atoms, 24 k-points, spin-polarised): 44 s on 4 vCPUs (Intel Xeon).", "PBEsol+U single point (14 atoms, 120 k-points, spin-polarised): 26 s on 16 vCPUs (Intel Xeon).", "PBEsol+U relaxation (14 atoms, 24 k-points, spin-polarised, 6 steps): 15 s on 16 vCPUs (AMD EPYC).", "PBEsol+U single point with band energies, 3 runs (14 atoms, 120 k-points, spin-polarised): from 69 s (bands at 22 k-points) to 1.8 min (bands at 84 k-points) on 16 vCPUs (Intel Xeon), summing to 4.2 min.", "PBEsol+U DFPT Γ-point phonons, permittivity and Born charges with their ground state (14 atoms, 60 k-points, further k-points of its own for the field's response, spin-polarised): 8.4 min on 16 vCPUs (Intel Xeon).", "Together these used 3.6 vCPU-hours."]}}